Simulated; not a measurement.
{"material": "amorphous La₄₉Hf₂₃Zr₁₆Sc₁₂ oxide", "nominal_atomic_percent": {"Hf": 8.53, "La": 18.18, "O": 62.89, "Sc": 4.45, "Zr": 5.94}, "how_its_cells_were_made": "The learned potential PET-MAD-S 1.6 cooled 6 melts of about 100 atoms (starting temperature 3800 to 4500 K) at 83 to 99 K/ps, with its pressure corrected to DFT's, to 45% of their starting temperature, and then to 300 K in a few ps. VASP, in r²SCAN+rVV10 without spin, then relaxed each glass's atoms and volume at 0 K. Springs kept the hot anions from pairing. So fast a quench leaves more disorder than a real glass has, and the composition may really crystallise or unmix.", "cell": "Number 2 of 6. One cell's values scatter about the glass's.", "atoms_in_the_cell": {"Hf": 8, "La": 19, "O": 64, "Sc": 5, "Zr": 6}, "structure": {"method": "A learned potential's quench, last relaxed in r²SCAN+rVV10 by our DFT code.", "cubic_cell_side_angstrom": 11.471, "positions_angstrom": {"Hf": [[2.6, 2.63, 0.62], [10.46, 8.9, 1.66], [8.02, 8.98, 4.01], [2.38, 0.69, 5.67], [4.75, 4.93, 10.83], [10.79, 3.45, 0.11], [8.83, 0.31, 2.14], [7.22, 0.66, 7.24]], "La": [[10.25, 6.45, 9.78], [10.57, 11.0, 5.33], [4.34, 9.41, 5.79], [9.91, 5.87, 3.02], [1.42, 4.05, 6.02], [2.49, 10.35, 2.5], [7.06, 4.03, 1.99], [5.33, 3.11, 5.98], [2.8, 1.19, 8.83], [0.36, 2.19, 3.16], [6.02, 1.36, 10.84], [8.97, 9.83, 10.12], [0.92, 9.64, 8.1], [5.48, 0.75, 2.93], [1.26, 7.41, 4.94], [10.65, 1.94, 8.23], [5.71, 8.39, 1.62], [1.9, 6.39, 1.03], [7.58, 4.29, 8.76]], "O": [[9.5, 4.42, 1.28], [1.92, 10.92, 10.25], [6.27, 2.22, 8.11], [2.78, 8.82, 4.13], [3.87, 0.04, 4.48], [0.44, 5.08, 10.74], [9.8, 10.05, 3.27], [3.04, 10.93, 7.1], [7.37, 1.55, 1.48], [8.08, 6.09, 10.12], [1.0, 3.75, 1.46], [2.15, 5.56, 7.75], [9.18, 0.79, 6.8], [4.64, 10.46, 1.55], [3.26, 8.33, 0.81], [8.61, 4.12, 4.12], [4.37, 1.76, 0.97], [5.42, 3.09, 3.44], [6.75, 9.07, 10.99], [2.5, 3.05, 4.02], [3.05, 5.92, 10.25], [9.06, 3.49, 6.99], [0.72, 0.35, 7.04], [6.87, 4.99, 6.29], [7.57, 8.55, 8.41], [8.3, 7.11, 5.17], [9.58, 1.22, 3.71], [11.01, 5.57, 5.09], [6.08, 8.38, 4.19], [4.24, 5.08, 5.28], [3.42, 3.19, 10.2], [1.71, 1.01, 1.47], [1.15, 3.11, 8.13], [8.45, 9.76, 5.79], [10.13, 8.03, 11.4], [3.65, 4.47, 1.18], [9.3, 6.25, 7.61], [9.71, 3.47, 9.9], [5.67, 6.46, 0.23], [8.69, 7.83, 2.44], [9.67, 10.67, 0.7], [11.02, 8.77, 6.09], [7.3, 10.57, 2.85], [5.7, 5.77, 3.17], [4.98, 7.3, 6.69], [4.71, 8.44, 9.35], [5.42, 5.68, 9.05], [1.1, 0.14, 4.17], [10.77, 11.42, 9.7], [6.34, 3.65, 11.02], [0.98, 2.15, 10.69], [2.36, 5.93, 3.27], [5.94, 10.66, 7.1], [4.57, 11.14, 9.88], [0.65, 9.96, 1.08], [3.18, 2.24, 6.65], [2.17, 8.29, 9.54], [11.2, 2.52, 5.46], [10.31, 8.6, 8.62], [0.14, 7.49, 2.54], [7.01, 1.57, 5.41], [2.47, 8.16, 6.91], [7.43, 11.47, 9.25], [10.45, 1.62, 1.07]], "Sc": [[9.03, 5.22, 5.93], [6.01, 9.96, 8.96], [6.54, 7.28, 9.96], [1.86, 4.45, 9.43], [8.97, 2.4, 5.24]], "Zr": [[5.95, 6.4, 5.18], [3.82, 4.55, 3.34], [0.24, 0.2, 11.47], [9.1, 8.2, 7.01], [3.48, 7.02, 8.29], [3.35, 9.49, 10.62]]}}, "density": {"method": "The volume that VASP's r²SCAN+rVV10 gave after the learned potential's quench.", "known_error": "It was 4% from the measured density (root mean square) in 45 oxide glasses and dense films.", "g_per_cm3": 6.45}, "thermal_conductivity": {"method": "Calculated by the harmonic theory of Allen and Feldman, in r²SCAN+rVV10 without spin, by our plane-wave PAW DFT code. That relaxed the cell's atoms again at its volume, to 0.003 eV/Å, and found its force constants by perturbation theory, at 500 eV and Γ. They were interpolated to 4×4×4 wavevectors, with the long-ranged forces of the Born charges. A mode's diffusivity sums its couplings to the others by the heat flux, and we gave that sum's delta function a Gaussian's standard deviation of 0.96 meV, which is four spacings of the lower half of the modes. The modes have Bose–Einstein statistics, and the structure is frozen at every temperature. Anharmonicity, the long free paths of sound waves, any electrons' heat and a film's interfaces are left out.", "known_error": "It usually reads low, and it failed its check on films. For about 55 bulk oxide glasses at room temperature, it gave a median 0.8 of the measured value, and 0.65 to 1.1 for eight in ten. About a quarter of those were measured as diffusivities, which we multiplied by our own heat capacities. For 19 oxide and nitride films the median was 0.8 too, but that range was 0.5 to 1.6, and it predicted the changes between one laboratory's films no better than assuming none. In–Zn and In–Ga–Zn oxides read 0.45 to 0.75, and no oxide of Hf or Zr could be checked. Other temperatures are nearly unchecked, and the cold values can be much lower still, as Si₃N₄'s was at 100 K.", "at_300_k_w_per_m_k": 0.766, "along_x_y_and_z_at_300_k_w_per_m_k": [0.728, 0.816, 0.754], "by_temperature_w_per_m_k": {"100 K": 0.405, "150 K": 0.551, "200 K": 0.652, "250 K": 0.72, "300 K": 0.766, "400 K": 0.821, "500 K": 0.85, "600 K": 0.867}}, "dielectric_response": {"method": "Perturbation theory in r²SCAN+rVV10 by our DFT code, on a shifted 2×2×2 mesh, with the ions' part from the harmonic modes at Γ. One soft mode can dominate that part in a cell.", "known_error": "These weren't themselves checked against measurements. In 356 oxide cells both constants were a median 2% above those of a method in VASP, whose static constant erred by about 25% against measured oxides. That one was 1.6 to 1.8 times too high for five of nine films with much La or Zr, and only 0.4 to 0.6 of the four highest measured constants, those of Nb₂O₅, SrTa₂O₆, LaLuO₃ and a bismuth borate.", "electronic_dielectric_constant": 4.26, "static_dielectric_constant": 21.0, "mean_born_charges_e": {"Hf": 4.71, "La": 4.17, "O": -2.57, "Sc": 3.68, "Zr": 4.87}}, "run_times": ["r²SCAN+rVV10 relaxation, perturbation theory with a field and Allen–Feldman sums in our DFT code (102 atoms): 759 s on 16 vCPUs (AMD EPYC)."]}